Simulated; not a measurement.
{"formula": "SrCdOS", "space_group": "P6_3mc", "property": "effective masses", "method": {"name": "r²SCAN without spin–orbit coupling or phonons, as the bare bands' conductivity masses, averaged over each edge's carriers at 300 K", "program": "The DFT code and BoltzTraP2 26.3.1", "known_error": "In our tests against HSE06 with spin–orbit coupling, r²SCAN's mean masses were 8% off for the electrons of 12 semiconductors and 13% off for the holes of nine, which were mostly too light."}, "notes": ["A carrier's mass is the harmonic mean over directions.", "The distance to the next band is the least at one k-point, among the states within 0.1 eV of the edge.", "The remaining notes are on the crystal's structure and ground state.", "The gap of an oxide of Zn, Cd, In or tetravalent Sn in r²SCAN is often half the real one."], "values": {"electron_mass_mₑ": 0.28, "electron_masses_by_direction_mₑ": {"in the ab plane": 0.26, "along c": 0.33}, "electron_density_of_states_mass_mₑ": 0.27, "effective_density_of_conduction_states_at_300_K_per_cm3": 3.6e+18, "conduction_bottom_at": "Γ", "distance_to_the_next_conduction_band_eV": 0.87, "hole_mass_mₑ": 1.3, "hole_masses_by_direction_mₑ": {"in the ab plane": 1.0, "along c": 2.2}, "hole_density_of_states_mass_mₑ": 2.0, "effective_density_of_valence_states_at_300_K_per_cm3": 7e+19, "valence_top_at": "Γ", "distance_to_the_next_valence_band_eV": 0.0}, "structure": {"cell": {"a": 4.03, "c": 12.288}, "sites": [["Sr", "2b", "1/3", "2/3", 0], ["Cd", "2a", 0, 0, 0.2336], ["O", "2a", 0, 0, 0.0612], ["S", "2b", "1/3", "2/3", 0.3217]], "relaxed_in": "r²SCAN", "starting_structure": "a calculated one from the Open Quantum Materials Database"}, "ground_state": {"method": "r²SCAN", "program": "dft", "energy_above_hull_meV_per_atom": 0, "magnetic_order": "none"}, "notes_on_the_results": {"notes": ["Two bands meet at the valence top, to within 5 meV."]}, "run_times": {"this_property": ["r²SCAN single point with band energies, 3 runs (8 atoms, 72 k-points): from 8 s (bands at 42 k-points) to 23 s (bands at 54 k-points) on 4 vCPUs, summing to 44 s.", "r²SCAN single point with band energies, 2 runs (8 atoms, 72 k-points, bands at 320 k-points): 9 s each on 16 vCPUs (AMD EPYC).", "BoltzTraP2, band interpolation and Boltzmann transport (8 atoms, 6 bands, 120 irreducible k-points): 6 s on 4 vCPUs (AMD EPYC).", "Together these used 8.1 vCPU-minutes."]}}